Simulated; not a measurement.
{"formula": "CsLiNpSe3", "space_group": "Cmcm", "property": "magnetic ground state among collinear orders", "method": {"name": "r²SCAN+rVV10", "program": "dft", "known_error": "On compounds of Ce, Yb and the actinides in our tests, it told rightly whether a magnet has a net moment or is an antiferromagnet in 29 of 41, and gave moments to 30 of 43 that have no magnetic order."}, "notes": ["The moments are spins alone, and a site's is that within a sphere whose radius is about 0.4 of its atom's shortest bond.", "A label such as Se1 counts that element's sites, in the structure's order.", "The values with spin–orbit coupling rest on a further run, with no atom moved and the spins started along c. All the others leave it out. A small change in an actinide's spin doesn't show that the coupling matters little.", "A partly filled 5f shell has several states in r²SCAN, and a calculation can end in one that is up to 0.1 eV per atom above the lowest, with another gap and another ranking of the magnetic orders.", "The moments on neptunium are the spins alone, without the orbital moment, which opposes the spin and is usually as large or larger. The real moments on neptunium, and their order, may be quite different, or they may vanish.", "r²SCAN puts the filled 5f levels of neptunium too high and the empty ones too low, so the real gap may be much wider than r²SCAN's.", "With spin–orbit coupling a gap in r²SCAN+rVV10 is usually too narrow, so it needn't be nearer the real one than the gap without."], "caution": "Some of these results are doubtful; see the notes after them.", "structure": {"cell": {"a": 4.24, "b": 15.312, "c": 10.95}, "sites": [["Cs", "4c", 0, 0.2603, 0.25], ["Li", "4c", 0, 0.5403, 0.25], ["Np", "4a", 0, 0, 0], ["Se", "4c", 0, 0.9514, 0.25], ["Se", "8f", 0, 0.3814, 0.5477]], "relaxed_in": "r²SCAN+rVV10", "starting_structure": "a calculated one from the Open Quantum Materials Database"}, "values": {"magnetic_order": "ferromagnetic", "kind_of_order_is_decided_in_this_method": false, "net_moment_μB_per_formula_unit": 3.0, "magnetisation_T": 0.2, "site_moments_μB": {"Np": 3.05, "Se1": -0.05, "Se2": -0.07}, "with_spin_orbit": {"sizes_of_spin_moments_μB": {"Np": 2.89}, "net_spin_moment_μB_per_formula_unit": 2.88}, "without_it_on_the_same_k_points": {"sizes_of_spin_moments_μB": {"Np": 3.05}, "net_spin_moment_μB_per_formula_unit": 3.0}, "list_of_orders": [{"order": "spins opposed in none of the Np–Np pairs at 4.24 Å, none at 5.48 Å and all at 7.94 Å", "energy_meV_per_magnetic_atom": -0.1}, {"order": "parallel spins", "energy_meV_per_magnetic_atom": 0}, {"order": "spins opposed in none of the Np–Np pairs at 4.24 Å, half at 5.48 Å and none at 7.94 Å", "energy_meV_per_magnetic_atom": 0.6}, {"order": "spins opposed in none of the Np–Np pairs at 4.24 Å, half at 5.48 Å and all at 7.94 Å", "energy_meV_per_magnetic_atom": 0.8}, {"order": "spins opposed in none of the Np–Np pairs at 4.24 Å, all at 5.48 Å and all at 7.94 Å", "energy_meV_per_magnetic_atom": 1.3}]}, "ground_state": {"method": "r²SCAN+rVV10", "program": "dft", "energy_above_hull_meV_per_atom": 0}, "notes_on_the_results": {"notes": ["By their coarse meshes of k-points, the list's energies can be several meV off.", "The magnetic order is undecided, since the lowest states are too close to rank with confidence. One of them has opposed spins and no net moment, and the values are for another. The pairs that Se bridges at over 140° are Np–Se–Np at 5.48 Å (150°).", "No state is clearly lower than this one, of those found from ten collinear starts. The list's distances and energies, per Np, are from rougher runs with fewer k-points, on the structure relaxed from parallel spins. With the full k-points, and relaxed only where that promised a gain, the best other state lies 0.1 meV per Np lower. That is so slight that parallel spins are shown by convention. In the rougher runs, an opposed order at +3.2 meV per Np has a gap in r²SCAN+rVV10 that is 0.20 eV wider than parallel spins'. The list leaves out further states, from +1.5 up.", "A run with spin–orbit coupling can settle in several states, so it was started both afresh and from the saved density of a run without the coupling. The start from the density gives the values with the coupling, since it ended 106 meV per Np atom below the fresh start, which had a gap of 0.49 eV. These starts can't rule out a still lower state. Each run that read the density was on the DFT code, and its time includes a repeat of the run that saved it."]}}